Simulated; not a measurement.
{"formula": "Sr2FeO3", "space_group": "Immm", "property": "refractive index and optical absorption", "method": {"name": "r²SCAN+U by independent particles, moved to HSE06's gap, without excitons, local fields, phonons or spin–orbit coupling", "program": "dft", "known_error": "We have no test on magnets, and in our tests on 54 other crystals with direct gaps over 1.2 eV, it missed the refractive index measured below the gap by 3% on average."}, "notes": ["In a magnet one shift for all transitions is crude, and those within an ion's own shell, which colour many such crystals, are missing.", "The onsets share the error of HSE06's gap. In our tests on 44 magnetic insulators of 3d metals, HSE06 missed the measured gap, mostly an edge of absorption, by 0.7 eV on average, and was usually too wide.", "The remaining notes are on the crystal's structure and ground state.", "In our tests on oxides, the gap in r²SCAN with a U missed measured ones by 0.5 eV on average, and was about as often too wide as too narrow.", "r²SCAN+U can choose the wrong magnetic order, or give one to a crystal that really has none."], "caution": "Some of these results are doubtful; see the notes after them.", "values": {"refractive_index_at_long_wavelengths": 2.02, "electronic_permittivity": 4.08, "refractive_index_at_589_nm": 2.11, "refractive_index_at_589_nm_by_polarisation": {"along a": 2.23, "along b": 2.05, "along c": 2.03}, "birefringence_at_long_wavelengths": 0.122, "birefringence_at_589_nm": 0.2, "abbe_number": null, "onset_of_direct_absorption_at_1_per_μm_eV": 3.15, "onset_above_band_gap_eV": 0.64, "onset_of_direct_absorption_at_10_per_μm_eV": 3.21, "direct_absorption_at_589_nm_per_μm": 0, "efficiency_of_an_ideal_solar_cell_0.5_μm_thick_by_direct_absorption_percent": 3.6}, "structure": {"cell": {"a": 3.533, "b": 3.942, "c": 12.936}, "sites": [["Sr", "4i", 0, 0, 0.3504], ["Fe", "2a", 0, 0, 0], ["O", "2d", 0.5, 0, 0.5], ["O", "4i", 0, 0, 0.1571]], "relaxed_in": "r²SCAN+U (U = 2.5 eV on Fe)", "starting_structure": "a calculated one from the Materials Project"}, "ground_state": {"method": "r²SCAN+U", "program": "dft", "energy_above_hull_meV_per_atom": 6, "magnetic_order": "antiferromagnetic"}, "notes_on_the_results": {"notes": ["Every transition is moved up by 0.67 eV, which makes the least direct gap 2.78 eV, as in HSE06. The band gap in HSE06 is 2.50 eV, and without phonons nothing is absorbed between the two.", "The transition across r²SCAN+U's least direct gap is weak: its Kane energy 2|p|²/m is 0.02 eV, as a mean over polarisations (0.02 along a, 0.04 along b and 0.00 along c). The first transition at that point whose mean Kane energy is 1 eV or more lies 0.57 eV higher.", "Direct absorption that is under 1 per μm, but can still matter in a thick piece, begins at the least direct gap of 2.78 eV.", "Some polarisation reaches 1 per μm at 2.84 eV, but from 2.95 to 3.13 eV none does, and only at 3.82 eV do they all. By axis, it is first reached at 3.14 eV along a, 3.82 eV along b and 3.74 eV along c.", "Up to 10 eV, the mean ε₂, smoothed, has peaks of 1.6 at 3.4 eV, 4.3 at 5.3 eV, 3.2 at 6.8 eV and 3.9 at 8.0 eV.", "The mean index rises by 0.0829 from 656 to 486 nm, for an Abbe number of 13.3, which doesn't count, since the crystal absorbs at or near those wavelengths.", "Sunlight (AM1.5G) offers 6.2 mA/cm² above the band gap of 2.50 eV, of which a film 500 nm thick on a mirror, with no reflection at its front, absorbs 1.8. With only the radiative loss of a perfect absorber with that gap, a film's efficiency would be 3.6%.", "The order of its spins splits polarisations that the given structure makes alike, so the spread of the onsets is unsure, and the birefringence may owe something to that order.", "A weaker band lies below the main absorption, and the onset at 1 per μm may be either's.", "The remaining notes are on the crystal's structure and ground state.", "The lowest calculated mixture of competing phases rests on the fitted energy of Fe, with which that metal's compounds are usually off by 0.1 eV for each of its atoms, and seldom by over 0.3. Alloys and other metal-rich compounds of Fe are left out in r²SCAN+U, and one of them might lower the mixture."]}, "run_times": {"this_property": ["HSE06 single point with band energies (12 atoms, 36 k-points, bands at 3 k-points, spin-polarised): 1.7 min on 16 vCPUs (AMD EPYC).", "r²SCAN+U single point with independent-particle optics, 2 runs (12 atoms, 240 k-points, spin-polarised): 13 s (1 k-point for the optics, 48 empty bands) and 8.5 min (69 empty bands) on 16 vCPUs.", "Together these used 2.8 vCPU-hours."]}}